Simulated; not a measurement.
{"formula": "Ca2InOsO6", "space_group": "P2_1/c", "property": "surface energy and band edges", "of": {"face": "(0 1 1)", "terminations": ["O, with Ca at 0.18 Å beneath it as cut", "2 In, with O at 0.71 Å beneath it as cut"]}, "method": {"name": "r²SCAN on a slab, with HSE06 for the band edges that are marked so", "program": "dft"}, "notes": ["The cut breaks 15.1 Ca–O (2.35 to 2.81 Å) and 11.3 In–O (2.15 to 2.17 Å) bonds per nm², for the two new faces together.", "The slab's two sides differ, so its energy and stress are their means, and any pair of numbers is in the order of the terminations.", "The slab is bare and stoichiometric. A learned potential (PET-OMat) chose its cut and starting positions, from which r²SCAN relaxed it, with its middle held.", "The values leave out spin–orbit coupling.", "The remaining notes are on the crystal's structure and ground state.", "With spin–orbit coupling a gap in r²SCAN is usually too narrow, so it needn't be nearer the real one than the gap without.", "The magnetic orders were compared without spin–orbit coupling, which is strong on Os, and can change which is lowest.", "r²SCAN can choose the wrong magnetic order, or give one to a crystal that really has none."], "caution": "Some of these results are doubtful; see the notes after them.", "values": {"mean_surface_energy_J_per_m2": null, "ionisation_energy_eV": null, "electron_affinity_eV": null}, "structure": {"cell": {"a": 5.476, "b": 5.691, "c": 9.564, "beta": 124.81}, "sites": [["Ca", "4e", 0.2646, 0.0584, 0.7487], ["In", "2a", 0, 0, 0], ["Os", "2d", 0.5, 0, 0.5], ["O", "4e", 0.1559, 0.0402, 0.2623], ["O", "4e", 0.2607, 0.6887, 0.0523], ["O", "4e", 0.376, 0.2128, 0.0588]], "relaxed_in": "r²SCAN", "starting_structure": "a calculated one from the Materials Project", "slab": {"atoms": 200, "thickness_A": 23.0, "surface_cell": {"a": 10.95, "b": 11.13, "gamma": 119.4}}}, "ground_state": {"method": "r²SCAN", "program": "dft", "energy_above_hull_meV_per_atom": 0, "magnetic_order": "antiferromagnetic"}, "notes_on_the_results": {"notes": ["The slab, or the cell that it's set against, may not have kept the crystal's state of spins and orbitals, since the slab has under a quarter of that cell's gap. So its figures are unreliable, and none is given as a value.", "The remaining notes are on the crystal's structure and ground state.", "The ground state's band edges weren't searched for again with spin–orbit coupling, so its gap with that may be too wide.", "Without a U, the gap in r²SCAN of a compound with moments on an open d shell can be several times too narrow."], "on_the_method": {"known_error": "None applies, since it gives no value."}}, "run_times": {"this_property": ["The learned potential PET-OMat, first guess at the structure, which DFT may not use (40 atoms): 10 s on 4 vCPUs (AMD EPYC).", "The learned potential PET-OMat, screening and relaxations of candidate slabs, 4 runs: from 2.5 min (at most 96 atoms, 1 face) to 14 min (at most 200 atoms, 8 faces) on 16 vCPUs (AMD EPYC), summing to 27 min.", "r²SCAN single point, 17 runs (spin-polarised): from 17 s (40 atoms, 24 k-points) to 13 min (200 atoms, 9 k-points, cell with vacuum) on 16 vCPUs (AMD EPYC), summing to 60 min.", "r²SCAN single point, 2 runs (200 atoms, spin-polarised, cell with vacuum): 9.3 min (9 k-points) and 28 min (25 k-points) on 32 vCPUs.", "r²SCAN relaxation in a fixed cell, 8 runs (spin-polarised, cell with vacuum): from 2.3 min (80 atoms, 6 k-points, 7 steps) to 18 min (200 atoms, 6 k-points, 8 steps) on 16 vCPUs (AMD EPYC), summing to 68 min.", "r²SCAN single point (40 atoms, 72 k-points, spin-polarised): 1.9 min on 4 vCPUs (Intel Xeon 6975P-C).", "r²SCAN single point (40 atoms, 72 k-points, spin-polarised): 4 s on one H100 GPU.", "r²SCAN single point with band energies, 4 runs (spin-polarised): from 15 s (40 atoms, 16 k-points, bands at 1 k-point) to 23 min (200 atoms, 9 k-points, bands at 14 k-points, cell with vacuum) on 16 vCPUs (AMD EPYC), summing to 44 min.", "r²SCAN single point with band energies (200 atoms, 9 k-points, bands at 14 k-points, spin-polarised, cell with vacuum): 14 min on 32 vCPUs (AMD EPYC).", "HSE06 single point (40 atoms, 16 k-points, spin-polarised): 57 s on 32 vCPUs (Intel Xeon).", "HSE06 single point, 4 runs (spin-polarised, cell with vacuum): from 9.8 min (80 atoms, 9 k-points) to 22 min (120 atoms, 4 k-points) on 16 vCPUs (AMD EPYC), summing to 64 min.", "Together these used 98 vCPU-hours and 4 s of an H100.", "These runs were for 4 cuts of its faces together."]}}